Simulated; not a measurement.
{"formula": "La4CuAl", "space_group": "P2_1/m", "property": "relaxed structure and formation energy", "method": {"name": "r²SCAN", "program": "dft", "known_error": "On alloys and other crystals with few anions or none in our tests, it missed measured formation enthalpies by 0.05 eV per atom and volumes by 1.5% on average. Its competing phases and elements may have used any of our builds. Put on one zero, their energies agreed within 0.13 meV per atom in nine of ten, but about one magnetic run in fifty ended in another state."}, "notes": ["A learned potential took the relaxation's first steps, and DFT finished it. No distortion of lower symmetry was looked for, except any that an order of spins or orbitals brings, so the crystal may be unstable against one.", "The hull is built from a list of measured and predicted phases of these elements, in the same method. Most of those were relaxed by a learned potential and then loosely by DFT, which in a few left the potential's cell as it was.", "In our tests the cohesive energies of 22 transition metals missed by 0.4 eV per atom on average, and a compound carries its elements' errors in proportion.", "The states at the Fermi level are averaged over about 0.1 eV.", "A label such as La1 counts that element's sites, in the structure's order.", "The formation energy is relative to double hcp La, fcc Cu and fcc Al.", "Our list of phases has no other structure of this formula, so none was compared."], "structure": {"cell": {"a": 5.417, "b": 7.354, "c": 8.973, "beta": 99.54}, "sites": [["La", "2e", 0.1599, 0.25, 0.0448], ["La", "2e", 0.7901, 0.25, 0.6216], ["La", "4f", 0.3314, 0.5218, 0.7229], ["Cu", "2e", 0.6432, 0.25, 0.9468], ["Al", "2e", 0.2239, 0.25, 0.4109]], "relaxed_in": "r²SCAN", "before_relaxation": {"source": "a calculated one from the Alexandria database", "space_group": "P2_1/m", "cell": {"a": 5.471, "b": 7.293, "c": 8.953, "beta": 99.48}, "sites": [["La", "2e", 0.1571, 0.25, 0.0485], ["La", "2e", 0.7918, 0.25, 0.6236], ["La", "4f", 0.3274, 0.5218, 0.7215], ["Cu", "2e", 0.6396, 0.25, 0.9468], ["Al", "2e", 0.2251, 0.25, 0.4128]]}}, "values": {"formation_energy_eV_per_atom": -0.186, "energy_above_hull_meV_per_atom": 41, "cohesive_energy_eV_per_atom": 4.05, "band_gap_eV": 0.0, "states_at_fermi_level_per_eV_per_atom": 0.95, "unenhanced_sommerfeld_coefficient_mJ_per_K2_per_mol_of_atoms": 2.23, "density_g_per_cm3": 6.09, "volume_Å3_per_atom": 29.38, "magnetic_order": "none", "dimensions_of_bonding": 3, "is_polar": false, "nearest_neighbours_Å": {"La–Cu": 2.79, "La–Al": 3.25}, "neighbours": {"La1": "2 Cu at 2.79 and 2.90 Å (144° apart), 1 Al at 3.25 Å and 9 La at 3.58 to 4.09 Å [2 more Cu at 3.83 Å]", "La2": "1 Cu at 3.15 Å, 4 Al (1 at 3.25, 1 at 3.33 and 2 at 3.69 Å) and 7 La (6 at 3.43 to 3.54 and 1 at 3.99 Å)", "La3": "2 Cu at 3.12 and 3.39 Å, 3 Al (1 at 3.32, 1 at 3.41 and 1 at 3.48 Å) and 8 La at 3.36 to 4.01 Å", "Cu": "7 La at 2.79 to 3.39 Å", "Al": "11 La at 3.25 to 3.69 Å"}, "lowest_mixture_of_other_formulas": [{"formula": "La3Al", "space_group": "P6_3/mmc", "share_of_atoms": 0.667, "formation_energy_eV_per_atom": -0.259, "structure_is_from": "the Materials Project"}, {"formula": "LaCu", "space_group": "Pnma", "share_of_atoms": 0.333, "formation_energy_eV_per_atom": -0.162, "structure_is_from": "the Materials Project"}], "energy_above_that_mixture_meV_per_atom": 41}, "notes_on_the_results": {"notes": ["The relaxed crystal is itself among the listed phases, one from Alexandria.", "No lower state came from starting with parallel or opposed spins. The first, coarse run had moments, which died in the relaxation."]}, "run_times": {"relaxation_and_ground_state": ["The learned potential PET-MAD, first guess at the structure, which DFT may not use (12 atoms): 11 s on 4 vCPUs (Intel Xeon).", "r²SCAN single point, 2 runs (12 atoms): 21 s (90 k-points, light settings) and 52 s (30 k-points, spin-polarised) on 4 vCPUs (AMD EPYC).", "r²SCAN single point, 18 runs (12 atoms): from 16 s to 33 s (both of those: 90 k-points, spin-polarised, light settings) on 16 vCPUs (AMD EPYC), summing to 7.0 min.", "r²SCAN relaxation, 2 runs (12 atoms, 112 k-points, spin-polarised, 7 steps): 76 to 78 s each on 16 vCPUs (AMD EPYC).", "r²SCAN single point with band energies (12 atoms, 144 k-points, bands at 216 k-points): 26 s on 16 vCPUs (AMD EPYC).", "Together these used 2.7 vCPU-hours."]}}